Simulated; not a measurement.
{"formula": "PbPu(HF2)2F4", "space_group": "C2/m", "property": "effective masses", "method": {"name": "r²SCAN without spin–orbit coupling or phonons, as the bare bands' conductivity masses, averaged over each edge's carriers at 300 K", "program": "The DFT code and BoltzTraP2 26.3.1"}, "notes": ["A carrier's mass is the harmonic mean over directions.", "The distance to the next band is the least at one k-point, among the states within 0.1 eV of the edge.", "A density-of-states mass is that of one band with both spins which would hold as many carriers.", "The moments are held in their order, which a real crystal may have lost at 300 K. Another order, even of nearly the same energy, can halve or double a heavy mass.", "Values are capped at 50 mₑ. A heavier mass is only rough, and the interpolation's noise can make it far too light.", "In reality an actinide's 5f bands are much changed by spin–orbit coupling and by correlation, which are left out, so the figures for any edge that is made of them are only a rough guide.", "Coordinates of k are in the reciprocal axes of the conventional cell.", "The remaining notes are on the crystal's structure and ground state.", "A partly filled 5f shell has several states in r²SCAN, and a calculation can end in one that is up to 0.1 eV per atom above the lowest, with another gap and another ranking of the magnetic orders.", "r²SCAN puts the filled 5f levels of plutonium too high and the empty ones too low, so the real gap may be much wider than r²SCAN's, as it was by 1.5 to 2 eV in our tests of three dioxides.", "With spin–orbit coupling a gap in r²SCAN is usually too narrow, so it needn't be nearer the real one than the gap without.", "r²SCAN can choose the wrong magnetic order, or give one to a crystal that really has none."], "caution": "Some of these results are doubtful; see the notes after them.", "values": {"electron_mass_mₑ": 43, "electron_masses_by_direction_mₑ": {"along b": 15, "at 10° from c": "over 50", "at 10° from the normal to the bc plane": "over 50"}, "electron_density_of_states_mass_mₑ": 20, "effective_density_of_conduction_states_at_300_K_per_cm3": 2.3e+21, "conduction_bottom_at": "zone-boundary point k = (0.5, 0.5, 0)", "distance_to_the_next_conduction_band_of_its_spin_eV": 0.0, "distance_to_the_conduction_bottom_of_the_other_spin_eV": 1.03, "hole_mass_mₑ": 4.2, "hole_masses_by_direction_mₑ": {"along c": 1.6, "along b": 14, "normal to the bc plane": "over 50"}, "hole_density_of_states_mass_mₑ": 6.2, "effective_density_of_valence_states_at_300_K_per_cm3": 3.9e+20, "valence_top_at": "zone-boundary point k = (1, 0, −0.5)", "distance_to_the_next_valence_band_of_its_spin_eV": 0.33, "distance_to_the_valence_top_of_the_other_spin_eV": 0.85}, "structure": {"cell": {"a": 12.285, "b": 3.911, "c": 8.393, "beta": 121.26}, "sites": [["Pb", "2a", 0, 0, 0], ["Pu", "2c", 0, 0, 0.5], ["H", "4i", 0.2506, 0, 0.8749], ["F", "4i", 0.0931, 0, 0.3437], ["F", "4i", 0.1493, 0, 0.8328], ["F", "4i", 0.3561, 0, 0.9102], ["F", "4i", 0.3863, 0, 0.3969]], "relaxed_in": "r²SCAN", "starting_structure": "a calculated one from the Alexandria database"}, "ground_state": {"method": "r²SCAN", "program": "dft", "energy_above_hull_meV_per_atom": 56, "magnetic_order": "ferromagnetic", "kind_of_order_is_decided_in_this_method": false}, "notes_on_the_results": {"notes": ["Electrons, whose edge lies at the zone-boundary point k = (0.5, 0.5, 0): 14.7 mₑ along b, 970 at 10° from c and 3100 at 10° from the normal to the bc plane, with a harmonic mean of 43.1. Their density-of-states mass, that of one band with both spins which would hold as many carriers as all their valleys do, is 20.0 mₑ. At the edge's own wavevector, the next band of its spin lies 0.05 eV higher. Among the states within 0.1 eV of the edge, that vertical distance falls to zero. The other spin's edge lies about 1.03 eV higher.", "Holes, whose edge lies at the zone-boundary point k = (1, 0, −0.5): 1.56 mₑ along c, 14.4 along b and 1500 normal to the bc plane, with a harmonic mean of 4.23. Their density-of-states mass, that of one band with both spins which would hold as many carriers as all their valleys do, is 6.23 mₑ. At the edge's own wavevector, the next band of its spin lies 0.66 eV lower. Among the states within 0.1 eV of the edge, that vertical distance falls to about 0.33 eV. The other spin's edge lies about 0.85 eV lower.", "HSE06 puts the conduction bottom at zone-boundary point k = (0.5, 0.5, −0.5), so the electrons' masses may differ from these.", "HSE06 puts the valence top at zone-boundary point k = (0.5, 0.5, −0.5), so the holes' masses may differ from these.", "The gap of these bands, 1.49 eV, is well under HSE06's, 3.27, so their edges may be other states than the real ones, or have other shapes.", "The remaining notes are on the crystal's structure and ground state.", "The crystal's relaxation moved far from the starting structure.", "The ground state's moments on plutonium are the spins alone, without the orbital moments that spin–orbit coupling brings. The real moments on plutonium, and their order, may be quite different, or they may vanish.", "The magnetic order is undecided, since the lowest states are too close to rank with confidence.", "The gap depends on the order: in r²SCAN and on the same k-points, another state, with opposed spins and no net moment, has a gap that is 0.08 eV wider."], "on_the_method": {"known_error": "We have no test on magnets or on bands as narrow as its electrons' and holes', whose masses depend strongly on the functional, and whose real carriers often hop as small polarons."}}, "run_times": {"this_property": ["r²SCAN single point with band energies, 6 runs (12 atoms, 240 k-points, spin-polarised): from 18 s (bands at 1 k-point) to 38 s (bands at 298 k-points) on 16 vCPUs, summing to 2.8 min.", "BoltzTraP2, band interpolation and Boltzmann transport (12 atoms, 5 bands, 476 irreducible k-points): 6 s on 4 vCPUs (Intel Xeon).", "Together these used 45 vCPU-minutes."]}}